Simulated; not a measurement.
{"formula": "NaLi3NiTeO6", "space_group": "C2", "property": "band gap", "method": {"name": "HSE06, without phonons or spin–orbit coupling, but for the values that name the coupling", "program": "dft", "known_error": "In our tests on 44 magnetic insulators of 3d metals, HSE06 missed the measured gap, mostly an edge of absorption, by 0.7 eV on average, and was usually too wide."}, "notes": ["Whether the gap is direct is judged in the zone of the magnetic cell, which is twice as large as the crystal's primitive cell and folds its bands.", "Excitations within a partly filled d shell can absorb light far below this gap.", "That is with the moments along c, and is only an estimate, since a magnet's band edges may be other states in the two methods.", "The remaining notes are on the crystal's structure and ground state.", "r²SCAN+U can choose the wrong magnetic order, or give one to a crystal that really has none."], "values": {"band_gap_eV": 4.33, "gap_type": "indirect", "least_direct_gap_eV": 4.4, "band_gap_with_spin_orbit_eV": 4.33, "sizes_of_the_largest_moments_within_atomic_spheres_μB": {"Ni": 1.71}}, "structure": {"cell": {"a": 5.292, "b": 9.154, "c": 5.177, "beta": 110.4}, "sites": [["Na", "2a", 0, 0, 0], ["Li", "2b", 0, 0.171, 0.5], ["Li", "2b", 0, 0.4958, 0.5], ["Li", "2b", 0, 0.8311, 0.5], ["Ni", "2a", 0, 0.6659, 0], ["Te", "2a", 0, 0.3325, 0], ["O", "4c", 0.2087, 0.4877, 0.2372], ["O", "4c", 0.2215, 0.3204, 0.7723], ["O", "4c", 0.2542, 0.6899, 0.764]], "relaxed_in": "r²SCAN+U (U = 2.4 eV on Ni)", "starting_structure": "a calculated one from the Open Quantum Materials Database"}, "ground_state": {"method": "r²SCAN+U", "program": "dft", "energy_above_hull_meV_per_atom": 31, "band_gap_eV": 3.27, "band_gap_with_spin_orbit_eV": 3.27, "magnetic_order": "antiferromagnetic"}, "notes_on_the_results": {"notes": ["Spin–orbit coupling doesn't change the gap in r²SCAN+U on this structure, and so is taken not to change HSE06's."]}, "run_times": {"this_property": ["HSE06 single point with band energies (24 atoms, 24 k-points, bands at 4 k-points, spin-polarised): 69 s on 16 vCPUs (Intel Xeon)."]}}